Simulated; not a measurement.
{"property": "capture of carriers at a defect's level", "host": "wurtzite GaN", "formula": "GaN", "space_group": "P6_3mc", "defect": "B on a site of Ga next to P on a site of N", "symbol": "B_Ga–P_N", "level": "(+2/+1)", "series": ["Capture at the levels of B_Ga–P_N in wurtzite GaN", "Capture at the (+2/+1) level of B_Ga in wurtzite GaN, alone and with a neighbouring defect", "Capture at the (+2/+1) level of P_N in wurtzite GaN, alone and with a neighbouring defect"], "method": "Every value is calculated by DFT, and not measured, in our plane-wave PAW DFT code. Each is under its method's name: the screened hybrid HSE06; DD-r²SCAN, which is r²SCAN with a share of 1/ε∞ = 0.184 of unscreened exact exchange; the middle-range hybrid HISS; or plain r²SCAN, whose gap is too narrow. The cell has 156 sites, on r²SCAN's lattice, with one mean-value k-point and smooth cutoffs centred on 480 eV (HSE06 and HISS) and 510 eV (DD-r²SCAN and r²SCAN). Each charge's start came from a search of many sites, shapes and spins in r²SCAN and HSE06, on an earlier build. HSE06 relaxed those starts. To find two states that a downhill path joins, one charge's structure is then given the other charge and relaxed. Each method relaxed both states at those spins, and followed each along the line through the minima, with closed shells kept unpolarised. Lower electronic states were searched for at both minima's structures, and not at the other points. The points take a looser SCF tolerance than the default, which moved a test's energy by under 0.2 meV. Where the carrier leaves its orbital on the defect, the difference of the two curves is extended as a straight line. Levels have Kumagai and Oba's correction (Phys. Rev. B 89, 195205), and count from that method's own band edges. The ions beyond the cell are added, as a second vibration that a point charge displaces, to the relaxation energies, Huang–Rhys factors, light, barriers and cross-sections. Cross-sections follow Alkauskas, Yan and Van de Walle (Phys. Rev. B 90, 075202), on each method's anharmonic curves. All take HSE06's electron–phonon coupling with the bands within 26 meV of the edge, uncorrected for the cell's charge, and a point charge's Sommerfeld factor at HSE06's harmonic mean mass. That analysis is by our own code. There is no spin–orbit coupling, dispersion term, vibrational entropy or narrowing of the gap by vibrations.", "lab_check": {"result": "This kind missed most of the marks that were set before it was compared with measurements. Only its levels passed. The figures are HSE06's, mostly for Si, Ge and GaN, and no gate oxide or silicon nitride was checked.", "levels": "Passed in HSE06 and DD-r²SCAN, and missed in the other two. 55 of 57 were found, and missed by 0.13 eV on average (10% of the gap), and by up to 0.67. DD-r²SCAN's missed by 0.13, HISS's by 0.18 and r²SCAN's by 0.28. Differences within a host missed by 0.14 eV, which is 90% of their mean size, though those over 0.2 eV had the right sign in 93% of pairs. The only three in oxides (Ga₂O₃ and ZnO) were all about 0.4 eV too shallow (34 to 71% of their depth). HSE06's gaps of GaN and AlN are 8% too narrow, and the other hybrids' 5 to 16% too wide. Oxides' gaps may be further off.", "relaxation_energies": "Missed. 20 were too large by 0.17 eV on average (53% of the measured mean), as an offset and not a factor, and the other hybrids' were larger still. In GaN about 0.07 eV of that comes from how the measured ones are defined. Changes within a host were good to 28%, and those over 0.1 eV had the right sign in 96% of pairs. Ten phonon energies were 37% too low, largely as they leave out the ions beyond the cell.", "light": "Missed. All 16 energies were too low, by 0.45 eV on average (17%; DD-r²SCAN's missed by 12% and HISS's by 11%) and by up to 1.3 in ZnO, though changes over 0.2 eV within a host all had the right sign. Ten widths in GaN were within 11% on average, but their order was unreliable.", "cross_sections": "Missed badly. 30 of 44 got a value. The 16 that release under three times their relaxation energy were off by a median factor of 10, and by up to 10⁵. The other 14 were off by a median factor of about 6,000, and by up to 10¹⁰ or more, nearly all too low, as were all 7 at attractive centres.", "barriers": "Missed. The cross-sections' own had a value for only 11, which missed by 0.02 eV on average, or as much as their size. Of the 16 classical barriers on the curves, 8 were under 0.1 eV, and the rest were 0.12 to 2.3 eV. So a high barrier or a small cross-section here doesn't show that the real capture is slow."}, "known_error": "A random sample, of 69 levels of 25 defects, was repeated in HSE06 in a cell about twice as large, at one k-point. In gaps over 2 eV the levels moved by 0.3% of the gap on average, the relaxation energies by 1.5% of their mean and the barriers by 5% of theirs. In narrower gaps those were 1.3%, 7% and 27%, the last mostly in a few cases. Cross-sections typically moved under twofold, but at worst by over 10⁵ (in Ge). By the later, fuller set of those repeats, about one in nine distances between the minima, and one in seven Huang–Rhys factors, moved by 10% or more. Searching 26 crossings in all coordinates changed their barriers by about 20% of their mean, and lowered 5 by over 0.1 eV. In a small cell, VASP's HSE06 repeated 172 sums of the two relaxation energies to 0.3% of their mean in the wider gaps, and to 0.5% in the narrower. In one more it ended in another electronic state, and was 55% higher. A barrier that rests on an extended curve is rough. Searching 61 defects again, with three times the random moves, found a lower state at 7 of their 183 stable charges (4%).", "definitions": "Q is the mass-weighted distance along the straight line from the higher charge's minimum (x = 0) to the lower's (x = 1). A charge's relaxation energy is its energy at the other's structure above its own minimum. Its phonon energy is from the cell's curvature along Q about that minimum, and its Huang–Rhys factor counts the phonons in its relaxation. A barrier on the curves is the least classical energy at which the two states meet, with the carrier at its band's edge. Tunnelling or a crossing off the line can make a real activation energy far lower, and a repulsive centre's field adds to it. Marcus's is (released − λ)²/4λ, for the mean relaxation energy λ, where the two are within twofold. A capture is inverted if it releases more than the final charge's relaxation energy. Light's energies are vertical ones, between the level and that band's edge. They're given where they lie in the gap and both charges keep the carrier on the defect, and don't show that it glows. A width is at half height, for a Gaussian. It takes one vibration along the line for all those in the cell, and so is narrower than they would give wherever soft and stiff ones both take part. A cross-section is for direct capture by many phonons alone, into one final structure, and is the coefficient over √(3kT/m), with the density-of-states mass. It leaves out capture through excited or hydrogen-like states, other vibrations, Auger capture and light, so a real one can be far larger. The carrier is taken to be in its band, though many oxides trap holes by themselves. A host's atom between the sites, with an empty site beside it, has sometimes just swung aside by about 1 Å, with its bonds whole. A small v is a vacancy.", "notes_with_values_in_HSE06_unless_they_name_another_method": ["Some of these results are doubtful; see the notes after them."], "band_gap_eV": {"HSE06": 3.21, "DD-r²SCAN": 3.69, "HISS": 4.06, "r²SCAN": 2.36}, "level_above_valence_band_eV": {"HSE06": 0.62, "DD-r²SCAN": 0.73, "HISS": 1.01, "r²SCAN": -0.16}, "distance_between_the_minima_u½Å": {"HSE06": 5.01, "DD-r²SCAN": 5.08, "HISS": 5.29, "r²SCAN": 4.81}, "longest_move_of_an_atom_Å": {"HSE06": 0.7, "DD-r²SCAN": 0.71, "HISS": 0.74, "r²SCAN": 0.67}, "part_of_each_relaxation_energy_from_ions_beyond_the_cell_eV": 0.14, "states": [{"charge": 2, "net_spin_μB": 0, "structure_in_HSE06": "One B lies 0.45 Å from a 4-fold site of Ga, with 3 N at 1.53 to 1.55 Å and 1 P at 2.07 Å. One P lies 0.49 Å from a 4-fold site of N, with 1 N at 1.85 Å, 1 B at 2.07 Å and 3 Ga at 2.25 to 2.52 Å. Those two atoms are 2.07 Å apart. Of the host's other atoms, these have drawn apart: N–Ga from 1.95 to 3.02 Å.", "relaxation_is_a_rough_one_from_an_extended_curve_in": "r²SCAN", "relaxation_energy_eV": {"HSE06": 1.09, "DD-r²SCAN": 1.05, "HISS": 1.42, "r²SCAN": 0.74}, "phonon_energy_meV": {"HSE06": 46, "DD-r²SCAN": 46, "HISS": 49, "r²SCAN": 41}, "Huang_Rhys_factor": {"HSE06": 22.0, "DD-r²SCAN": 21.0, "HISS": 27.0, "r²SCAN": 16.0}}, {"charge": 1, "net_spin_μB": 1, "structure_in_HSE06": "One B lies 0.41 Å from a 4-fold site of Ga, with 3 N at 1.57 to 1.58 Å and 1 P at 2.16 Å. One P lies on a 4-fold site of N, with 1 B at 2.16 Å, 3 Ga at 2.25 to 2.26 Å and 3 N at 2.83 to 2.87 Å. Those two atoms are 2.16 Å apart.", "relaxation_energy_eV": {"HSE06": 2.05, "DD-r²SCAN": 2.17, "HISS": 2.28, "r²SCAN": 2.09}, "phonon_energy_meV": {"HSE06": 43, "DD-r²SCAN": 44, "HISS": 45, "r²SCAN": 44}, "Huang_Rhys_factor": {"HSE06": 46.0, "DD-r²SCAN": 48.0, "HISS": 49.0, "r²SCAN": 46.0}}], "electron_capture": {"reaction": "B_Ga–P_N(+2) + e⁻ → B_Ga–P_N(+1)", "centre": "attractive", "energy_released_eV": {"HSE06": 2.6, "DD-r²SCAN": 2.96, "HISS": 3.04, "r²SCAN": 2.53}, "barrier_rests_on_an_extended_curve_in": "r²SCAN", "barrier_on_the_curves_eV": {"r²SCAN": 0.05}, "Marcus's_barrier_eV": {"HSE06": 0.17, "HISS": 0.19}, "emitted_light_eV": {"HSE06": 0.54, "DD-r²SCAN": 0.79, "HISS": 0.76, "r²SCAN": 0.44}, "its_width_at_0_K_eV": {"HSE06": 0.39, "DD-r²SCAN": 0.4, "HISS": 0.39}, "doubts_on_the_cross_section": "With the coupling at B_Ga–P_N(+2) instead, HSE06 gives 7.3e-15 cm². An attractive centre often captures much faster through its hydrogen-like states.", "direct_multiphonon_cross_section_at_300_K_cm²": {"HSE06": 2.6e-16, "DD-r²SCAN": 9e-18, "HISS": 1.2e-17, "r²SCAN": 2.6e-15}, "its_range_among_the_hybrids_in_decades": 1.5, "in_HSE06": {"coupling_eV_per_u½Å": 0.0053, "coupling_taken_at": "B_Ga–P_N(+1)", "Sommerfeld_factor_at_300_K": 15.0, "coefficient_at_300_K_cm³_per_s": 6.7e-09, "cross_section_cm²": {"150 K": 3.7e-16, "450 K": 2.5e-16}, "its_activation_energy_near_300_K_eV": -0.01}}, "hole_capture": {"reaction": "B_Ga–P_N(+1) + h⁺ → B_Ga–P_N(+2)", "centre": "repulsive", "energy_released_eV": {"HSE06": 0.62, "DD-r²SCAN": 0.73, "HISS": 1.01, "r²SCAN": -0.16}, "Marcus's_barrier_eV": {"HSE06": 0.15, "HISS": 0.09}, "absorbed_light_that_frees_the_carrier_eV": {"HSE06": 2.67, "DD-r²SCAN": 2.9, "HISS": 3.3, "r²SCAN": 1.93}, "direct_multiphonon_cross_section_at_300_K_cm²": {"HSE06": 8.9e-20, "DD-r²SCAN": 8.1e-18, "HISS": 1.9e-18, "r²SCAN": "under 1e-24"}, "its_range_among_the_hybrids_in_decades": 2.0, "in_HSE06": {"coupling_eV_per_u½Å": 0.029, "coupling_taken_at": "B_Ga–P_N(+2)", "Sommerfeld_factor_at_300_K": 0.0056, "coefficient_at_300_K_cm³_per_s": 8.9e-13, "cross_section_cm²": {"150 K": 1.6e-23, "450 K": 2.4e-18}, "its_activation_energy_near_300_K_eV": 0.25}}, "agreement_between_methods": {"the_level_lies": {"in the gap's lower half": "HSE06, DD-r²SCAN and HISS", "outside the gap": "r²SCAN"}, "the_lower_barrier_on_the_curves_is": {"neither, within 0.05 eV or both too high": "HSE06", "the hole's": "DD-r²SCAN and HISS", "the electron's": "r²SCAN"}, "the_electron's_capture_is": {"inverted": "HSE06, DD-r²SCAN, HISS and r²SCAN"}, "the_hole's_capture_is": {"not inverted": "HSE06, DD-r²SCAN, HISS and r²SCAN"}, "range_of_λ_among_the_hybrids_as_percent_of_its_mean": 17}, "atoms_in_HSE06": {"orbital_that_takes_the_carrier": "By Löwdin's projections at x = 0.5 and one k-point, which can make like atoms differ, it has 32% on P1 (mostly p), 22% on N3 (mostly p), 6% on Ga3 (mostly p) and 5% on Ga6 (mostly p), and 5% on the half of the atoms that is furthest from the defect.", "bonds_and_near_distances_that_change_most_Å_from_+2_to_+1": ["N3–Ga6 3.016 → 2.020", "N3–P1 1.846 → 2.831", "Ga3–P1 2.522 → 2.256", "Ga5–N3 2.177 → 2.048", "Ga4–N3 2.149 → 2.051", "B1–P1 2.071 → 2.156"], "columns": "atom | place at x = 0, in Å from the defect's middle | move to x = 1, in Å | moments at x = 0 and 1, in μB | Bader charges likewise", "nearest_atoms": ["B1 | -0.65 0.65 0.47 | -0.14 -0.14 -0.10 | 0.00 0.06 | 2.13 2.03", "P1 | 0.65 -0.65 -0.47 | 0.31 0.15 0.10 | 0.00 0.34 | -0.25 -0.83", "N1 | -0.52 2.00 -0.25 | -0.02 -0.08 -0.04 | 0.00 0.08 | -1.86 -1.81", "N2 | -0.52 0.44 1.99 | -0.02 -0.07 -0.07 | 0.00 0.09 | -1.86 -1.80", "N3 | -1.19 -0.54 -0.36 | -0.68 0.12 0.07 | 0.00 0.09 | -1.90 -1.80", "Ga1 | 1.14 -2.71 0.32 | -0.03 0.06 -0.01 | 0.00 0.02 | 1.53 1.52", "Ga2 | 1.14 -0.60 -2.67 | -0.03 0.01 0.05 | 0.00 0.02 | 1.55 1.54", "Ga3 | 2.79 0.43 0.30 | 0.09 0.01 0.02 | 0.00 0.02 | 1.58 1.52", "Ga4 | -1.91 -2.47 0.27 | -0.09 0.08 -0.01 | 0.00 0.00 | 1.67 1.69", "Ga5 | -1.93 -0.57 -2.40 | -0.08 0.01 0.07 | 0.00 0.00 | 1.67 1.68", "Ga6 | -3.93 0.50 0.34 | 0.28 -0.14 -0.09 | 0.00 0.01 | 1.61 1.68"]}, "curves_in_HSE06": {"columns": "x | Q in u½Å | the cell's energy in eV above its own minimum, of B_Ga–P_N(+2) | of B_Ga–P_N(+1). Brackets mark a point that the curve leaves out, as one charge's electrons are changing their state there or before it, and a dash one that wasn't obtained.", "points": ["-0.44 | -2.21 | 2.682 | (5.237)", "-0.36 | -1.79 | 1.462 | (3.972)", "-0.26 | -1.30 | 0.628 | (3.048)", "-0.20 | -0.99 | 0.322 | 2.660", "0.00 | 0.00 | 0.000 | 1.910", "0.17 | 0.84 | 0.116 | 1.467", "0.33 | 1.67 | 0.348 | 1.038", "0.50 | 2.51 | 0.588 | 0.646", "0.67 | 3.34 | 0.768 | 0.328", "0.83 | 4.18 | 0.867 | 0.101", "1.00 | 5.01 | 0.949 | 0.000", "1.21 | 6.07 | (1.378) | 0.327", "1.27 | 6.38 | (1.690) | 0.625", "1.38 | 6.91 | (2.531) | 1.453", "1.47 | 7.37 | (3.755) | 2.673"]}, "host_crystal": {"primitive_cell_Å": ["3.1839 0.0000 0.0000", "-1.5920 2.7574 0.0000", "0.0000 0.0000 5.1846"], "supercell_matrix": [[3, -1, 1], [-2, -3, 2], [1, -2, -2]], "nearest_image_Å": 12.6, "means_over_directions_in_r²SCAN": {"optical_permittivity": 5.43, "static_permittivity": 9.95, "mean_longitudinal_optical_phonon_meV": 91}, "masses_of_one_band_and_valley_in_HSE06": {"electron": {"density_of_states": 0.2, "harmonic_mean": 0.2}, "hole": {"density_of_states": 1.4, "harmonic_mean": 0.51}}}, "notes_on_the_results": {"notes_with_values_in_HSE06_unless_they_name_another_method": ["B_Ga–P_N(+2) is never the lowest charge (a negative U), by at least 0.07 eV: +4 and 0 are equal at 0.51 eV from the valence band's edge.", "This B_Ga–P_N(+1) lies 0.03 eV above the lowest that was found at that charge. The level between the two charges' lowest states is at 0.58 eV from the valence band's edge.", "B_Ga–P_N(+1) is never the lowest charge (a negative U), by at least 0.15 eV: +4 and 0 are equal at 0.51 eV from the valence band's edge.", "In HSE06, DD-r²SCAN, HISS and r²SCAN an atom moves by over 0.6 Å, so one straight vibration describes the change only roughly.", "In r²SCAN the level lies outside the gap, so one of the two charges would give up its carrier to a band.", "In r²SCAN the curves leave out one or more points at or between the minima, from where the energy or slope breaks from their trend, so barriers beyond that are less sure."]}, "run_times": ["HSE06 relaxation and search for lower electronic states in our DFT code, 3 runs (156 atoms): 21 to 37 s each on one H100.", "HSE06 in our DFT code: both charges' relaxations, the points of both curves, and the searches for lower electronic states (156 atoms): 252 s on one H100.", "HSE06 relaxation of the perfect supercell, and band edges in the primitive cell, in our DFT code (156 atoms): 19 s on one H200.", "HSE06 electron–phonon couplings with the band edges in our DFT code (156 atoms): 121 s on one H100.", "DD-r²SCAN in our DFT code: both charges' relaxations, the points of both curves, and the searches for lower electronic states (156 atoms): 281 s on one H100.", "DD-r²SCAN relaxation of the perfect supercell, and band edges in the primitive cell, in our DFT code (156 atoms): 17 s on one H200.", "HISS in our DFT code: both charges' relaxations, the points of both curves, and the searches for lower electronic states (156 atoms): 318 s on one H100.", "HISS relaxation of the perfect supercell, and band edges in the primitive cell, in our DFT code (156 atoms): 28 s on one H200.", "r²SCAN in our DFT code: both charges' relaxations, the points of both curves, and the searches for lower electronic states (156 atoms): 1,057 s on 32 vCPUs (AMD EPYC 9755).", "r²SCAN relaxation of the perfect supercell, and band edges in the primitive cell, in our DFT code (156 atoms): 12 s on one H200."]}